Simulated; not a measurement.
{"formula": "Y5RhPd2", "space_group": "Pbam", "property": "Bader charges", "method": {"name": "r²SCAN, with Bader's analysis of the density", "program": "our DFT code", "known_error": "In our tests on over 100 crystals, our DFT code's and VASP's mean charges of an element differed by 0.01 e in the median, and by about 0.3 e at most, in perchlorates, where our DFT code's match a calculation with all the electrons."}, "notes": ["Sites are numbered by element in the order of the structure's list, and are given only where an element's atoms differ by 0.05 e or more.", "A Bader charge is not an oxidation state: in a salt it's usually smaller, and in an alloy it also counts how the atoms share the space.", "Our own script averages the atoms' charges, and gives any maximum of the density on a bond between two like atoms of a non-metal or metalloid to those atoms.", "Electrons between the atoms, as in an electride, count as an atom's unless the density has a maximum there."], "structure": {"cell": {"a": 7.865, "b": 11.943, "c": 4.244}, "sites": [["Y", "2a", 0, 0, 0], ["Y", "4g", 0.1611, 0.2996, 0], ["Y", "4h", 0.1776, 0.5885, 0.5], ["Rh", "2c", 0, 0.5, 0], ["Pd", "4h", 0.0466, 0.8289, 0.5]], "relaxed_in": "r²SCAN", "starting_structure": "a calculated one from the Alexandria database"}, "values": {"mean_charges_e": {"Y": 1.47, "Rh": -2.73, "Pd": -2.31}, "charges_of_unlike_sites_e": {"Y1": 1.36, "Y2": 1.56, "Y3": 1.43}, "mean_basin_volumes_Å3": {"Y": 18.1, "Rh": 36.7, "Pd": 36.0}}, "ground_state": {"method": "r²SCAN", "program": "our DFT code", "energy_above_hull_meV_per_atom": 35, "magnetic_order": "none"}, "run_times": {"this_property": ["Our DFT code, r²SCAN single point with Bader charges (16 atoms, 240 k-points): 22 s on 16 vCPUs (AMD EPYC)."]}}